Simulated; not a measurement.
{"property": "capture of carriers at a defect's level", "host": "polar orthorhombic HfO₂", "formula": "HfO2", "space_group": "Pca2_1", "defect": "Y on a site of Hf", "symbol": "Y_Hf", "level": "(+1/0)", "series": ["Capture at the levels of Y_Hf in polar orthorhombic HfO₂", "Capture at the (+1/0) level of Y_Hf in polar orthorhombic HfO₂, alone and with a neighbouring defect", "Capture at the (+1/0) level of defects on a site of Hf in polar orthorhombic HfO₂", "Capture at the (+1/0) level of Y on a cation's site, in several hosts"], "method": "Every value is calculated by DFT, and not measured, in our plane-wave PAW DFT code. Each is under its method's name: the screened hybrid HSE06; DD-r²SCAN, which is r²SCAN with a share of 1/ε∞ = 0.212 of unscreened exact exchange; the middle-range hybrid HISS; or plain r²SCAN, whose gap is too narrow. The cell has 144 sites, on r²SCAN's lattice, with one mean-value k-point and smooth cutoffs centred on 510 eV (HSE06 and HISS) and 540 eV (DD-r²SCAN and r²SCAN). Each charge's start came from a search of many sites, shapes and spins in r²SCAN and HSE06, on an earlier build. HSE06 relaxed those starts. To find two states that a downhill path joins, one charge's structure is then given the other charge and relaxed. Each method relaxed both states at those spins, and followed each along the line through the minima, with closed shells kept unpolarised. Lower electronic states were searched for at both minima's structures, and not at the other points. The points take a looser SCF tolerance than the default, which moved a test's energy by under 0.2 meV. Where the carrier leaves its orbital on the defect, the difference of the two curves is extended as a straight line. Levels have Kumagai and Oba's correction (Phys. Rev. B 89, 195205), and count from that method's own band edges. The ions beyond the cell are added, as a second vibration that a point charge displaces, to the relaxation energies, Huang–Rhys factors, light, barriers and cross-sections. Cross-sections follow Alkauskas, Yan and Van de Walle (Phys. Rev. B 90, 075202), on each method's anharmonic curves. All take HSE06's electron–phonon coupling with the bands within 26 meV of the edge, uncorrected for the cell's charge, and a point charge's Sommerfeld factor at HSE06's harmonic mean mass. That analysis is by our own code. There is no spin–orbit coupling, dispersion term, vibrational entropy or narrowing of the gap by vibrations.", "lab_check": {"result": "This kind missed most of the marks that were set before it was compared with measurements. Only its levels passed. The figures are HSE06's, mostly for Si, Ge and GaN, and no gate oxide or silicon nitride was checked.", "levels": "Passed in HSE06 and DD-r²SCAN, and missed in the other two. 55 of 57 were found, and missed by 0.13 eV on average (10% of the gap), and by up to 0.67. DD-r²SCAN's missed by 0.13, HISS's by 0.18 and r²SCAN's by 0.28. Differences within a host missed by 0.14 eV, which is 90% of their mean size, though those over 0.2 eV had the right sign in 93% of pairs. The only three in oxides (Ga₂O₃ and ZnO) were all about 0.4 eV too shallow (34 to 71% of their depth). HSE06's gaps of GaN and AlN are 8% too narrow, and the other hybrids' 5 to 16% too wide. Oxides' gaps may be further off.", "relaxation_energies": "Missed. 20 were too large by 0.17 eV on average (53% of the measured mean), as an offset and not a factor, and the other hybrids' were larger still. In GaN about 0.07 eV of that comes from how the measured ones are defined. Changes within a host were good to 28%, and those over 0.1 eV had the right sign in 96% of pairs. Ten phonon energies were 37% too low, largely as they leave out the ions beyond the cell.", "light": "Missed. All 16 energies were too low, by 0.45 eV on average (17%; DD-r²SCAN's missed by 12% and HISS's by 11%) and by up to 1.3 in ZnO, though changes over 0.2 eV within a host all had the right sign. Ten widths in GaN were within 11% on average, but their order was unreliable.", "cross_sections": "Missed badly. 30 of 44 got a value. The 16 that release under three times their relaxation energy were off by a median factor of 10, and by up to 10⁵. The other 14 were off by a median factor of about 6,000, and by up to 10¹⁰ or more, nearly all too low, as were all 7 at attractive centres.", "barriers": "Missed. The cross-sections' own had a value for only 11, which missed by 0.02 eV on average, or as much as their size. Of the 16 classical barriers on the curves, 8 were under 0.1 eV, and the rest were 0.12 to 2.3 eV. So a high barrier or a small cross-section here doesn't show that the real capture is slow."}, "known_error": "A random sample, of 69 levels of 25 defects, was repeated in HSE06 in a cell about twice as large, at one k-point. In gaps over 2 eV the levels moved by 0.3% of the gap on average, the relaxation energies by 1.5% of their mean and the barriers by 5% of theirs. In narrower gaps those were 1.3%, 7% and 27%, the last mostly in a few cases. Cross-sections typically moved under twofold, but at worst by over 10⁵ (in Ge). By the later, fuller set of those repeats, about one in nine distances between the minima, and one in seven Huang–Rhys factors, moved by 10% or more. Searching 26 crossings in all coordinates changed their barriers by about 20% of their mean, and lowered 5 by over 0.1 eV. In a small cell, VASP's HSE06 repeated 172 sums of the two relaxation energies to 0.3% of their mean in the wider gaps, and to 0.5% in the narrower. In one more it ended in another electronic state, and was 55% higher. A barrier that rests on an extended curve is rough. Searching 61 defects again, with three times the random moves, found a lower state at 7 of their 183 stable charges (4%).", "definitions": "Q is the mass-weighted distance along the straight line from the higher charge's minimum (x = 0) to the lower's (x = 1). A charge's relaxation energy is its energy at the other's structure above its own minimum. Its phonon energy is from the cell's curvature along Q about that minimum, and its Huang–Rhys factor counts the phonons in its relaxation. A barrier on the curves is the least classical energy at which the two states meet, with the carrier at its band's edge. Tunnelling or a crossing off the line can make a real activation energy far lower, and a repulsive centre's field adds to it. Marcus's is (released − λ)²/4λ, for the mean relaxation energy λ, where the two are within twofold. A capture is inverted if it releases more than the final charge's relaxation energy. Light's energies are vertical ones, between the level and that band's edge. They're given where they lie in the gap and both charges keep the carrier on the defect, and don't show that it glows. A width is at half height, for a Gaussian. It takes one vibration along the line for all those in the cell, and so is narrower than they would give wherever soft and stiff ones both take part. A cross-section is for direct capture by many phonons alone, into one final structure, and is the coefficient over √(3kT/m), with the density-of-states mass. It leaves out capture through excited or hydrogen-like states, other vibrations, Auger capture and light, so a real one can be far larger. The carrier is taken to be in its band, though many oxides trap holes by themselves. A host's atom between the sites, with an empty site beside it, has sometimes just swung aside by about 1 Å, with its bonds whole. A small v is a vacancy.", "notes_with_values_in_HSE06_unless_they_name_another_method": ["Some of these results are doubtful; see the notes after them."], "band_gap_eV": {"HSE06": 6.09, "DD-r²SCAN": 6.88, "HISS": 6.97, "r²SCAN": 4.94}, "level_above_valence_band_eV": {"HSE06": 0.46, "DD-r²SCAN": 0.86, "HISS": 0.92, "r²SCAN": -0.12}, "distance_between_the_minima_u½Å": {"HSE06": 3.12, "DD-r²SCAN": 3.24, "HISS": 3.36, "r²SCAN": 2.5}, "longest_move_of_an_atom_Å": {"HSE06": 0.2, "DD-r²SCAN": 0.15, "HISS": 0.16, "r²SCAN": 0.15}, "part_of_each_relaxation_energy_from_ions_beyond_the_cell_eV": 0.29, "states": [{"charge": 1, "net_spin_μB": 2, "structure_in_HSE06": "One Y lies on a 7-fold site of Hf, with 7 O at 2.14 to 2.41 Å.", "relaxation_is_a_rough_one_from_an_extended_curve_in": "HSE06, DD-r²SCAN and r²SCAN", "relaxation_energy_eV": {"HSE06": 0.99, "DD-r²SCAN": 1.12, "HISS": 1.27, "r²SCAN": 0.58}, "phonon_energy_meV": {"HSE06": 27, "DD-r²SCAN": 27, "HISS": 28, "r²SCAN": 20}, "Huang_Rhys_factor": {"HSE06": 29.0, "DD-r²SCAN": 34.0, "HISS": 39.0, "r²SCAN": 18.0}}, {"charge": 0, "net_spin_μB": 1, "structure_in_HSE06": "One Y lies on a 7-fold site of Hf, with 7 O at 2.14 to 2.43 Å.", "relaxation_energy_eV": {"HSE06": 1.39, "DD-r²SCAN": 1.37, "HISS": 1.44, "r²SCAN": 0.78}, "phonon_energy_meV": {"HSE06": 31, "DD-r²SCAN": 30, "HISS": 30, "r²SCAN": 29}, "Huang_Rhys_factor": {"HSE06": 39.0, "DD-r²SCAN": 40.0, "HISS": 42.0, "r²SCAN": 20.0}}], "electron_capture": {"reaction": "Y_Hf(+1) + e⁻ → Y_Hf(0)", "centre": "attractive", "energy_released_eV": {"HSE06": 5.63, "DD-r²SCAN": 6.02, "HISS": 6.05, "r²SCAN": 5.05}, "barrier_rests_on_an_extended_curve_in": "HSE06, DD-r²SCAN, HISS and r²SCAN", "barrier_on_the_curves_eV": {"HSE06": "over 2.5", "DD-r²SCAN": "over 2.5", "HISS": "over 2.5", "r²SCAN": "over 2.5"}, "Marcus's_barrier_eV": {"HSE06": "over 2.5", "DD-r²SCAN": "over 2.5", "HISS": "over 2.5", "r²SCAN": "over 2.5"}, "emitted_light_eV": {"HSE06": 4.24, "DD-r²SCAN": 4.64, "HISS": 4.61, "r²SCAN": 4.27}, "its_width_at_0_K_eV": {"DD-r²SCAN": 0.56, "HISS": 0.56, "r²SCAN": 0.42}, "no_cross_section": "No usable electron–phonon coupling was obtained."}, "hole_capture": {"reaction": "Y_Hf(0) + h⁺ → Y_Hf(+1)", "centre": "neutral", "energy_released_eV": {"HSE06": 0.46, "DD-r²SCAN": 0.86, "HISS": 0.92, "r²SCAN": -0.12}, "barrier_rests_on_an_extended_curve_in": "HSE06, DD-r²SCAN and r²SCAN", "barrier_on_the_curves_eV": {"HSE06": 0.09, "DD-r²SCAN": 0.02, "HISS": 0.03}, "Marcus's_barrier_eV": {"HSE06": 0.11, "DD-r²SCAN": 0.03, "HISS": 0.03, "r²SCAN": 0.23}, "absorbed_light_that_frees_the_carrier_eV": {"HSE06": 1.85, "DD-r²SCAN": 2.23, "HISS": 2.35, "r²SCAN": 0.67}, "no_cross_section": "No usable electron–phonon coupling was obtained."}, "agreement_between_methods": {"the_level_lies": {"in the gap's lower half": "HSE06, DD-r²SCAN and HISS", "outside the gap": "r²SCAN"}, "the_lower_barrier_on_the_curves_is": {"the hole's": "HSE06, DD-r²SCAN, HISS and r²SCAN"}, "the_electron's_capture_is": {"inverted": "HSE06, DD-r²SCAN, HISS and r²SCAN"}, "the_hole's_capture_is": {"not inverted": "HSE06, DD-r²SCAN, HISS and r²SCAN"}, "range_of_λ_among_the_hybrids_as_percent_of_its_mean": 13}, "atoms_in_HSE06": {"orbital_that_takes_the_carrier": "By Löwdin's projections at x = 0.5 and one k-point, which can make like atoms differ, it has 45% on O6 (mostly p), 29% on O9 (mostly p) and 6% on O8 (mostly p), and 8% on the half of the atoms that is furthest from the defect.", "bonds_and_near_distances_that_change_most_Å_from_+1_to_0": ["O6–O9 2.32 → 2.66", "O9–Hf3 2.307 → 2.112", "O6–Hf2 2.104 → 1.999", "O6–Y1 2.362 → 2.260", "O12–Hf2 2.145 → 2.228", "O11–Hf1 2.049 → 2.118", "O6–Hf1 2.143 → 2.075"], "columns": "atom | place at x = 0, in Å from the defect's middle | move to x = 1, in Å | moments at x = 0 and 1, in μB | Bader charges likewise", "nearest_atoms": ["Y1 | 0.00 0.00 0.00 | 0.00 0.01 0.05 | 0.02 0.01 | 2.27 2.27", "O1 | 0.84 1.82 -0.74 | 0.01 0.00 0.01 | 0.01 0.01 | -1.39 -1.39", "O2 | 1.41 -1.03 1.33 | 0.03 -0.01 0.00 | 0.01 0.00 | -1.40 -1.40", "O3 | -1.17 -1.41 -1.30 | 0.00 0.01 0.01 | 0.00 0.00 | -1.41 -1.41", "O4 | 1.60 -1.05 -1.28 | 0.01 0.00 0.01 | 0.00 0.00 | -1.40 -1.40", "O5 | -1.28 -1.38 1.34 | -0.01 -0.01 0.00 | 0.00 0.00 | -1.40 -1.40", "O6 | -0.76 1.16 1.91 | 0.15 -0.11 0.05 | 0.54 0.00 | -1.04 -1.39", "O7 | -2.01 1.07 -0.78 | -0.02 -0.01 0.03 | 0.35 0.35 | -1.16 -1.17", "O8 | 1.94 1.64 1.80 | 0.10 0.03 0.02 | 0.04 0.00 | -1.38 -1.39", "Hf1 | -2.34 -0.10 2.62 | 0.04 0.12 -0.04 | -0.01 0.00 | 2.77 2.78", "Hf2 | 0.36 2.81 2.59 | -0.03 -0.10 -0.02 | 0.00 0.00 | 2.78 2.77", "O9 | -3.02 1.68 1.84 | -0.17 0.04 0.02 | 0.34 0.00 | -1.18 -1.39", "O10 | -4.28 1.64 -0.67 | -0.03 0.00 -0.02 | 0.54 0.54 | -1.03 -1.04", "O11 | -3.71 -1.01 3.85 | 0.01 0.03 -0.03 | 0.00 0.00 | -1.39 -1.40", "O12 | 1.57 4.08 3.83 | 0.00 -0.01 0.00 | 0.00 0.00 | -1.40 -1.40", "O13 | -5.73 1.00 1.83 | -0.07 -0.01 -0.01 | 0.02 0.01 | -1.38 -1.39", "Hf3 | -4.93 2.71 2.59 | 0.01 -0.03 -0.03 | 0.01 0.00 | 2.78 2.78"]}, "curves_in_HSE06": {"columns": "x | Q in u½Å | the cell's energy in eV above its own minimum, of Y_Hf(+1) | of Y_Hf(0). Brackets mark a point that the curve leaves out, as one charge's electrons are changing their state there or before it, and a dash one that wasn't obtained.", "points": ["-1.59 | -4.94 | 2.626 | (4.088)", "-1.20 | -3.74 | 1.422 | (2.795)", "-0.81 | -2.53 | 0.619 | (1.907)", "-0.42 | -1.31 | 0.157 | (1.360)", "0.00 | 0.00 | 0.000 | (1.094)", "0.25 | 0.78 | 0.051 | 0.634", "0.50 | 1.56 | 0.193 | 0.282", "0.75 | 2.34 | 0.400 | 0.071", "1.00 | 3.12 | (0.575) | 0.000", "1.35 | 4.22 | (0.703) | 0.141", "1.73 | 5.38 | – | 0.605", "2.10 | 6.54 | – | 1.409", "2.48 | 7.73 | – | 2.615"]}, "host_crystal": {"primitive_cell_Å": ["0.0000 5.0301 0.0000", "0.0000 0.0000 5.0588", "5.2461 0.0000 0.0000"], "supercell_matrix": [[-2, 1, -1], [1, -2, -1], [-1, -2, 1]], "nearest_image_Å": 12.4, "means_over_directions_in_r²SCAN": {"optical_permittivity": 4.71, "static_permittivity": 21.6, "mean_longitudinal_optical_phonon_meV": 81}, "masses_of_one_band_and_valley_in_HSE06": {"electron": {"density_of_states": 1.9, "harmonic_mean": 1.8}, "hole": {"density_of_states": 3.5, "harmonic_mean": 1.9}}}, "notes_on_the_results": {"notes_with_values_in_HSE06_unless_they_name_another_method": ["The search for starts, in HSE06 or r²SCAN, met a state well under its own lowest Y_Hf(+1), at this charge or another, in which the host had rearranged further or another defect had formed. That state wasn't taken as a start.", "The search for starts, in HSE06 or r²SCAN, met a state well under its own lowest Y_Hf(0), at this charge or another, in which the host had rearranged further or another defect had formed. That state wasn't taken as a start.", "In HSE06 the carrier changes its orbital on the defect between the minima. The curves keep to one orbital, so barriers beyond that change are less sure.", "In r²SCAN the level lies outside the gap, so one of the two charges would give up its carrier to a band.", "With no defect, this host traps two holes in HSE06 as an O–O bond, and this level is little deeper than that, if at all. "]}, "run_times": ["HSE06 relaxation and search for lower electronic states in our DFT code, 3 runs (144 atoms): 32 to 53 s each on one H200.", "HSE06 in our DFT code: both charges' relaxations, the points of both curves, and the searches for lower electronic states (144 atoms): 316 s on one H200.", "HSE06 relaxation of the perfect supercell, and band edges in the primitive cell, in our DFT code (144 atoms): 20 s on one H200.", "HSE06 electron–phonon couplings with the band edges in our DFT code (144 atoms): 125 s on one H200.", "DD-r²SCAN in our DFT code: both charges' relaxations, the points of both curves, and the searches for lower electronic states (144 atoms): 352 s on one H200.", "DD-r²SCAN relaxation of the perfect supercell, and band edges in the primitive cell, in our DFT code (144 atoms): 23 s on one H200.", "HISS in our DFT code: both charges' relaxations, the points of both curves, and the searches for lower electronic states (144 atoms): 362 s on one H200.", "HISS relaxation of the perfect supercell, and band edges in the primitive cell, in our DFT code (144 atoms): 46 s on one H200.", "r²SCAN in our DFT code: both charges' relaxations, the points of both curves, and the searches for lower electronic states (144 atoms): 861 s on 32 vCPUs (AMD EPYC).", "r²SCAN relaxation of the perfect supercell, and band edges in the primitive cell, in our DFT code (144 atoms): 34 s on 32 vCPUs (AMD EPYC)."]}